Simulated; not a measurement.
{"formula": "TiSn2O6", "space_group": "P4_2/mnm", "property": "lattice thermal conductivity", "of": {"temperature_K": 600}, "method": {"name": "the phonons' Boltzmann equation with three-phonon, four-phonon and isotope scattering, and wave-like tunnelling between branches, on forces from r²SCAN", "program": "The DFT code, phono3py 4.13 and FourPhonon 1.3, with our own scripts for the force constants", "known_error": "In our test of r²SCAN near 300 K on 44 crystals that are bonded in three dimensions, it lay typically 13% above single crystals' measured values and 50% above polycrystals', and one in ten was off by a factor of 2."}, "notes": ["The crystal is taken as perfectly ordered, and any mixing of its elements on one kind of site, as in a solid solution, would usually lower the conductivity, and greatly if their masses differ widely.", "The conductivity is a mean over directions, for the perfect lattice as it is at 0 K, whether or not that survives to this temperature.", "The force constants were fitted to the forces in 66 randomly displaced supercells, with Born charges found by perturbation theory with r²SCAN.", "The strongest bonds set the cubic forces' share, which says little of a loosely held atom.", "The carriers' medians are weighted by the heat that each mode carries, and that of the free path needn't be the product of the other two. These medians follow whichever modes still carry the heat, so more scattering can raise them.", "Branches are counted from the lowest at each wavevector.", "The phonons' mesh has 405 wavevectors, and a listed mode's share of the heat is that of all its equivalent wavevectors together. The modes nearest Γ also stand for the longer waves that the mesh misses, so their shares, and those of the lowest frequencies, depend on the mesh.", "Tunnelling between branches is in the conductivity, and is left out of the shares of the heat and of the medians.", "The grains' walls are taken to scatter every phonon. The values by axis within one grain have the bulk crystal's tunnelling.", "An element's sites are numbered in the order in which the structure lists them.", "Wavevectors q are in the reciprocal axes of the conventional cell.", "The values leave out spin–orbit coupling.", "The remaining notes are on the crystal's structure and ground state.", "The gap in r²SCAN is typically 20 to 30% too narrow, by our tests."], "structure": {"cell": {"a": 4.704, "c": 9.383}, "sites": [["Ti", "2a", 0, 0, 0], ["Sn", "4e", 0, 0, 0.3338], ["O", "4f", 0.2971, 0.2971, 0], ["O", "8j", 0.3089, 0.3089, 0.3395]], "relaxed_in": "r²SCAN", "starting_structure": "a calculated one from the Open Quantum Materials Database"}, "values": {"conductivity_W_per_m_K": 8.6, "conductivity_by_axis_W_per_m_K": {"a": 8.0, "b": 8.0, "c": 9.6}, "isotopically_pure_conductivity_W_per_m_K": 8.7, "conductivity_in_100_nm_grains_W_per_m_K": 6.2, "conductivity_by_axis_within_one_100_nm_grain_W_per_m_K": {"a": 6.0, "b": 6.0, "c": 6.6}, "frequency_below_which_heat_is_carried_in_100_nm_grains_cm-1": {"50%": 103, "90%": 275}, "percent_of_heat_by_the_lowest_three_branches_in_100_nm_grains": 55, "lattice_thermal_diffusivity_mm2_per_s": 2.6, "isochoric_heat_capacity_MJ_per_m3_K": 3.3, "heat_carriers": {"median_free_path_nm": 26, "median_speed_km_per_s": 3.7, "median_lifetime_ps": 5.8, "percent_of_heat_capacity_that_carries_half_the_heat": 0.93}, "frequency_below_which_heat_is_carried_cm-1": {"50%": 82, "90%": 240}, "percent_of_heat_by_frequency_cm-1": {"0 to 50": 19, "50 to 100": 42, "100 to 150": 18, "150 to 200": 8, "200 to 250": 4, "250 to 300": 4, "300 to 350": 2, "over 350": 4}, "percent_of_heat_by_branch": {"1": 30, "2": 18, "3": 18, "4": 4, "5": 3, "6": 2, "7 to 54": 24}, "modes_that_carry_the_most_heat": [{"branch": 3, "at": "q = (1/9, 0, 1/5)", "equivalent_wavevectors": 8, "frequency_cm-1": 81, "speed_km_per_s": 7.5, "lifetime_ps": 10, "percent_of_heat": 4.5}, {"branch": 3, "at": "q = (0, 0, 1/5)", "equivalent_wavevectors": 2, "frequency_cm-1": 60, "speed_km_per_s": 8.4, "lifetime_ps": 26, "percent_of_heat": 3.9}, {"branch": 3, "at": "q = (1/9, 0, 0)", "equivalent_wavevectors": 4, "frequency_cm-1": 52, "speed_km_per_s": 6.4, "lifetime_ps": 19, "percent_of_heat": 3.9}, {"branch": 1, "at": "q = (1/9, 0, 1/5)", "equivalent_wavevectors": 8, "frequency_cm-1": 41, "speed_km_per_s": 3.8, "lifetime_ps": 33, "percent_of_heat": 3.7}, {"branch": 1, "at": "q = (1/9, 0, 0)", "equivalent_wavevectors": 4, "frequency_cm-1": 32, "speed_km_per_s": 4.0, "lifetime_ps": 46, "percent_of_heat": 3.5}, {"branch": 1, "at": "q = (1/9, 1/9, 1/5)", "equivalent_wavevectors": 8, "frequency_cm-1": 41, "speed_km_per_s": 3.3, "lifetime_ps": 32, "percent_of_heat": 2.5}, {"branch": 1, "at": "q = (2/9, 1/9, 0)", "equivalent_wavevectors": 8, "frequency_cm-1": 63, "speed_km_per_s": 6.1, "lifetime_ps": 10, "percent_of_heat": 2.4}, {"branch": 2, "at": "q = (1/9, 0, 1/5)", "equivalent_wavevectors": 8, "frequency_cm-1": 54, "speed_km_per_s": 5.1, "lifetime_ps": 11, "percent_of_heat": 2.3}], "heat_capacity_weighted_anharmonic_linewidth_percent_of_frequency": 3.4, "cubic_forces_at_classical_thermal_displacements_percent_of_harmonic": 20, "four_phonon_percent_of_heat_carrying_phonons_scattering": 8, "tunnelling_percent_of_conductivity": 9}, "ground_state": {"method": "r²SCAN", "program": "dft", "energy_above_hull_meV_per_atom": 33, "magnetic_order": "none"}, "notes_on_the_results": {"notes": ["The conductivity would be 7% higher without four-phonon scattering, and 1% higher in the relaxation-time approximation.", "Our own correction for the longest sound waves, which phono3py's mesh samples poorly, gives 13% of the conductivity.", "Tunnelling isn't calculated again for the mean values without four-phonon scattering, with one isotope of each element and in grains, but is held at 0.79 W/(m K).", "By the fitted force constants, the lowest optical mode at Γ is 111 cm⁻¹, moving the atoms mostly perpendicular to c, with 94% of its kinetic energy on Sn; and the lowest mode of the waves that double the cell, at Z, is 68 cm⁻¹, moving the atoms mostly perpendicular to c, with 67% of its kinetic energy on Sn, 17% on O (11% on O2) and 16% on Ti.", "A separate calculation of its harmonic spectrum, by frozen waves, found no imaginary mode at its own wavevectors."]}, "run_times": {"this_property": ["Drawing of randomly displaced supercells: 2 s on 4 vCPUs (AMD EPYC).", "r²SCAN single point, 44 runs: from 10 s (54 atoms, 6 k-points) to 2.2 min (90 atoms, 8 k-points) on 4 vCPUs, summing to 29 min.", "r²SCAN single point, 26 runs: from 7 s (90 atoms, 3 k-points) to 45 s (90 atoms, 6 k-points) on 16 vCPUs, summing to 6.6 min.", "r²SCAN DFPT permittivity and Born charges with their ground state (18 atoms, 64 k-points, further k-points of its own for the field's response): 33 s on 4 vCPUs (Intel Xeon 6975P-C).", "phono3py and FourPhonon, phonon Boltzmann transport with three-phonon scattering and randomly sampled four-phonon processes, after a fit of force constants to given forces (18 atoms, 405 three-phonon q-points): 2.6 min on 16 vCPUs (AMD EPYC).", "Together these used 4.4 vCPU-hours."]}}